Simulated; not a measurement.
{"formula": "Rb3Bi3UTe8", "space_group": "R-3m", "property": "electric field gradients and quadrupole couplings", "method": {"name": "r²SCAN+rVV10", "program": "dft", "known_error": "In our tests on 74 crystals, none a known magnet or with a U, 83 quadrupole couplings lay typically 10% from the measured ones, but small ones can be far off, and in four salts with nearly degenerate d orbitals Fe's Mössbauer splittings were mostly 1.6 to 3 times too large."}, "notes": ["The gradients are for atoms at rest. Vzz is the tensor's principal value of largest size. A coupling is the size of eQVzz/h, for the isotope's tabulated quadrupole moment Q (Stone, IAEA, INDC(NDS)-0833, 2021, and for Bi arXiv:2503.19488). A site's number counts its element's sites in the structure's order. The gradients are calculated with harder PAW data than usual, which can change the gradients at elements other than Bi by about a tenth.", "Spin–orbit coupling is left out, which can move the gradients at and beside Bi, U and Te. In our tests it moved some heavy elements' by next to nothing, and Bi's in Bi₂Se₃ by over half.", "The remaining notes are on the crystal's structure and ground state.", "A partly filled 5f shell has several states in r²SCAN, and a calculation can end in one that is up to 0.1 eV per atom above the lowest, with another gap and another ranking of the magnetic orders.", "The ground state's moments on uranium are the spins alone, without the orbital moments that spin–orbit coupling brings. The real moments on uranium, and their order, may be quite different, or they may vanish.", "The ground state's band edges weren't searched for again with spin–orbit coupling, so its gap with that may be too wide. The ground state's two gaps alone don't show whether spin–orbit coupling has inverted the bands.", "With moments on an open 5f shell, the gap in r²SCAN+rVV10 was typically one to two thirds of HSE06's in our tests, both without spin–orbit coupling, which may narrow them.", "With spin–orbit coupling a gap in r²SCAN+rVV10 is usually too narrow, unless the bands are inverted, so it needn't be nearer the real one than the gap without.", "r²SCAN+rVV10 can choose the wrong magnetic order, or give one to a crystal that really has none."], "caution": "The crystal's structure or ground state is in some doubt; see the notes after the results.", "structure": {"cell": {"a": 9.006, "c": 25.851}, "sites": [["Rb", "9d", 0.5, 0, 0.5], ["Bi", "9e", 0.5, 0, 0], ["U", "3a", 0, 0, 0], ["Te", "6c", 0, 0, 0.2648], ["Te", "18h", 0.1642, 0.8358, 0.0671]], "relaxed_in": "r²SCAN+rVV10", "starting_structure": "a calculated one from the Alexandria database"}, "values": {"sites": {"Rb": {"Vzz_1e21_V_per_m2": -3.22, "asymmetry": 0.39, "isotope": "87Rb", "quadrupole_coupling_size_MHz": 10.4, "highest_NQR_line_MHz": 5.32}, "Bi": {"Vzz_1e21_V_per_m2": 9.08, "asymmetry": 0.59, "Vzz_axis": "at right angles to c", "isotope": "209Bi", "quadrupole_coupling_size_MHz": 92.6, "highest_NQR_line_MHz": 15.0}, "U": {"Vzz_1e21_V_per_m2": null}, "Te1": {"Vzz_1e21_V_per_m2": -3.56, "asymmetry": 0.13}, "Te2": {"Vzz_1e21_V_per_m2": -23.0, "asymmetry": 0.11}}}, "ground_state": {"method": "r²SCAN+rVV10", "program": "dft", "energy_above_hull_meV_per_atom": 27, "magnetic_order": "antiferromagnetic", "kind_of_order_is_decided_in_this_method": false}, "notes_on_the_results": {"notes": ["In 10²¹ V/m², Vzz comes out as −5.46 (asymmetry 0.43) at U. That isn't given as a value, since the f shell may be partly filled, and this calculation can't be relied on for which of its orbitals are filled.", "By Löwdin's projections, Bi's p orbital along the axis of Vzz holds 0.80 electrons, and the two across it 0.84 each on average. These counts move charge from anions to cations, so they compare only between sites with like neighbours, and to about 0.03 electron. In our tests an imbalance of under 0.2 electron followed the gradient poorly.", "The gradients are those of the magnetic state, whose order, uneven filling of the orbitals or slight distortion can give a site a gradient or an asymmetry that the structure's symmetry forbids. Where it makes a site's atoms differ, the largest is given. Vzz runs from +8.01 to +9.08 at Bi and from −23.0 to −22.3 at Te2. An NQR line leaves out the hyperfine field of that order, which would split it.", "The remaining notes are on the crystal's structure and ground state.", "The magnetic order is undecided, since the lowest states are too close to rank with confidence.", "In its magnetic order, a distortion strains the crystal by up to 0.4%, which is averaged out in the structure that is given."]}, "run_times": {"this_property": ["r²SCAN+rVV10 single point with electric field gradients (30 atoms, 48 k-points, spin-polarised, 800 eV cutoff): 20 min on 32 vCPUs (Intel Xeon).", "r²SCAN+rVV10 single point (30 atoms, 48 k-points, spin-polarised): 9.8 min on 16 vCPUs (Intel Xeon).", "Together these used 13 vCPU-hours."]}}